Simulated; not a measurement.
{"formula": "Sr3(BO3)P", "space_group": "P6_3/mmc", "property": "infrared spectrum", "method": {"name": "r²SCAN, from the harmonic vibrations at Γ and the Born charges", "program": "dft", "known_error": "In our tests of r²SCAN on 200 measured infrared and Raman lines of 41 crystals, half of the frequencies were within 1.6% and nine in ten within 7%, soft ones worst, but no intensity was compared with a measurement."}, "notes": ["The lines are at their harmonic, transverse frequencies. Stability away from Γ wasn't calculated. Only some are described one by one, mostly the strongest. Intensities are areas, averaged over directions and for a mole of the formula as it's written. A relative one has the largest as 100, and is null where symmetry forbids the line. Brackets give the direction of the field that is absorbed. Only the main shares of the kinetic energy are given. A line with no motion named may still stretch bonds.", "The remaining notes are on the crystal's structure and ground state.", "The gap in r²SCAN is typically 20 to 30% too narrow, by our tests."], "values": {"infrared_active_lines": 9, "strongest_line_cm-1": 1254, "its_intensity_km_per_mol": 3083, "total_intensity_km_per_mol": 5746, "highest_polar_longitudinal_frequency_cm-1": 1300, "lines": [{"frequency_cm-1": 62, "symmetry": "E2g", "relative_intensity": null, "raman_active": true, "kinetic_energy": "Sr 80%, O 16%"}, {"frequency_cm-1": 156, "symmetry": "E1u (⊥ c)", "relative_intensity": 24, "raman_active": false, "kinetic_energy": "P 83%, Sr 17%"}, {"frequency_cm-1": 195, "symmetry": "A2u (∥ c)", "relative_intensity": 21, "raman_active": false, "kinetic_energy": "P 62%, Sr 21%"}, {"frequency_cm-1": 222, "symmetry": "E1u (⊥ c)", "relative_intensity": 27, "raman_active": false, "kinetic_energy": "O 67%, Sr 20%", "motion": "shifts BO₃ groups"}, {"frequency_cm-1": 257, "symmetry": "A2u (∥ c)", "relative_intensity": 3, "raman_active": false, "kinetic_energy": "O 50%, P 29%, B 16%", "motion": "shifts BO₃ groups"}, {"frequency_cm-1": 593, "symmetry": "E1u (⊥ c)", "relative_intensity": 3, "raman_active": false, "kinetic_energy": "O 91%", "motion": "bends BO₃ groups"}, {"frequency_cm-1": 733, "symmetry": "A2u (∥ c)", "relative_intensity": 8, "raman_active": false, "kinetic_energy": "B 78%, O 22%", "motion": "bends BO₃ groups"}, {"frequency_cm-1": 1254, "symmetry": "E1u (⊥ c)", "relative_intensity": 100, "raman_active": false, "kinetic_energy": "B 75%, O 25%", "motion": "stretches B–O antisymmetrically"}, {"frequency_cm-1": 1254, "symmetry": "E2g", "relative_intensity": null, "raman_active": true, "kinetic_energy": "B 75%, O 25%", "motion": "stretches B–O antisymmetrically"}], "all_absorbing_lines_cm-1": [128, 145, 156, 195, 222, 257, 593, 733, 1254], "their_relative_intensities": [0, 0, 24, 21, 27, 3, 3, 8, 100]}, "structure": {"cell": {"a": 5.262, "c": 12.742}, "sites": [["Sr", "2b", 0, 0, 0.25], ["Sr", "4f", "1/3", "2/3", 0.6009], ["B", "2c", "1/3", "2/3", 0.25], ["P", "2a", 0, 0, 0], ["O", "6h", 0.4845, 0.969, 0.25]], "relaxed_in": "r²SCAN", "starting_structure": "a measured one from the Crystallography Open Database"}, "ground_state": {"method": "r²SCAN", "program": "dft", "energy_above_hull_meV_per_atom": 0, "magnetic_order": "none"}, "notes_on_the_results": {"notes": ["By symmetry, the optical modes are 2A1g + 2E1g + 5E2g, seen in Raman spectra alone; 4A2u + 5E1u, seen in infrared spectra alone; and A2g + 4B1g + B1u + 3B2u + 3E2u, seen in neither.", "The Born charges, as means over directions and each element's atoms, are 2.34 for Sr, 2.26 for B, −2.70 for P and −2.19 for O."]}, "run_times": {"this_property": ["r²SCAN DFPT Γ-point phonons, permittivity and Born charges with their ground state (16 atoms, 75 k-points, 144-point k-mesh for the field's response in a reduced basis): 3.0 min on 16 vCPUs (AMD EPYC)."]}}